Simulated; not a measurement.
{"formula": "YVF6", "space_group": "Fm-3m", "property": "magnetic ground state among collinear orders", "method": {"name": "r²SCAN+U (U = 1 eV on V)", "program": "dft", "known_error": "On oxides and halides with a U in our tests, it told rightly whether a magnet has a net moment or is an antiferromagnet in 158 of 184, missed measured ordered moments by 0.3 μB on average, and gave an order to 10 of 11 that really have none. Its competing phases and elements may have used one too. Put on one zero, their energies agreed within 0.13 meV per atom in nine of ten, but about one magnetic run in fifty ended in another state."}, "notes": ["The moments are spins alone, and a site's is that within a sphere whose radius is about 0.4 of its atom's shortest bond.", "In our tests on five chlorides and bromides, the gap in r²SCAN with a U was up to 1.5 eV too narrow. We have tested no fluoride, whose gap may be several eV too narrow."], "caution": "Some of these results are doubtful; see the notes after them.", "values": {"magnetic_order": "ferromagnetic", "kind_of_order_is_decided_in_this_method": false, "net_moment_μB_per_formula_unit": 2.0, "magnetisation_T": 0.17, "site_moments_μB": {"V": 1.55}, "list_of_orders": [{"order": "spins opposed in half of the V–V pairs at 5.81 Å", "energy_meV_per_magnetic_atom": -0.3}, {"order": "spins opposed in 2/3 of the V–V pairs at 5.81 Å", "energy_meV_per_magnetic_atom": -0.2}, {"order": "parallel spins", "energy_meV_per_magnetic_atom": 0}, {"order": "no moments", "energy_meV_per_magnetic_atom": 2208}]}, "structure": {"cell": {"a": 8.222}, "sites": [["Y", "4a", 0, 0, 0], ["V", "4b", 0.5, 0.5, 0.5], ["F", "24e", 0.2641, 0, 0]], "relaxed_in": "r²SCAN+U (U = 1 eV on V)", "starting_structure": "a calculated one from the Open Quantum Materials Database"}, "ground_state": {"method": "r²SCAN+U", "program": "dft", "energy_above_hull_meV_per_atom": 53}, "notes_on_the_results": {"notes": ["By their coarse meshes of k-points, the list's energies can be several meV off.", "The lowest orders that were compared lie within 1 meV per magnetic atom of each other, so in this method the crystal would order only below about 10 K, if at all, unless other pairs of spins couple more strongly.", "The magnetic order is undecided, since the lowest states are too close to rank with confidence. One of them has opposed spins and no net moment, and the values are for another.", "No state is clearly lower than this one, of those found from four collinear starts. The list's distances and energies, per V, are from rougher runs with fewer k-points, on the structure relaxed from parallel spins. With the full k-points, and relaxed only where that promised a gain, the best other state lies 0.3 meV per V lower. That is so slight that parallel spins are shown by convention. The gap depends on the order: in r²SCAN+U and on the same k-points, another state, with opposed spins and no net moment, has a gap that is 0.12 eV wider. In the list, the state at +2208 is a metal.", "The electrons with a U may settle in several states, and this is the lowest that a search found in this cell. The orbitals with a U have less symmetry than the starting structure, and the atoms were free to follow. A run that starts from free atoms' orbitals, with high parallel spins, ends instead in a metal. That lies 69 meV per atom above the lowest state that a search of the orbitals finds, with both on a starting guess that a learned potential had relaxed and DFT hadn't."]}}